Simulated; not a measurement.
{"formula": "K2AgF4", "space_group": "Cmce", "property": "magnetic ordering temperature, exchange couplings and magnons", "method": {"name": "r²SCAN linear response, with a classical Monte Carlo", "program": "The DFT code and UppASD 6.0.2", "known_error": "Our tests had too few crystals with such spins to give its error, but a weak ferromagnet's temperature can be over ten times too high."}, "notes": ["These values belong to the calculated collinear order, which may well not be the real one, and another order would have others.", "The spins are turned slightly, with all the electrons free to relax, and the energy is mapped on E = −Σ J e·e over pairs of unit vectors, so a positive J favours parallel spins.", "The response is on a k-mesh of 135 points, with 152 empty bands and a smearing of 0.05 eV.", "The Curie–Weiss temperature is much rougher than an ordering temperature, and can have the wrong sign where couplings compete.", "A coupling's neighbours are the number of such pairs that an atom of its first site has, on average.", "An element's sites are numbered as they come in the structure.", "The remaining notes are on the crystal's structure and ground state.", "A real form can lie above another if it is made at high pressure or temperature. DFT can also misrank two forms, as r²SCAN puts rutile above anatase, and hcp Co above bcc.", "Without a U, r²SCAN can turn an insulating oxide or halide with moments into a metal.", "r²SCAN can give a metal moments that are too large, or that the real one lacks, and can choose the wrong order."], "caution": "Some of these results are doubtful; see the notes after them.", "structure": {"cell": {"a": 5.984, "b": 12.755, "c": 6.447}, "sites": [["K", "8f", 0, 0.1401, 0.4736], ["Ag", "4a", 0, 0, 0], ["F", "8e", 0.25, 0.48, 0.25], ["F", "8f", 0, 0.1642, 0.0634]], "relaxed_in": "r²SCAN", "starting_structure": "a measured one from the Crystallography Open Database"}, "values": {"curie_temperature_K": 83, "mean_field_temperature_K": 336, "curie_weiss_temperature_K": 336, "model_keeps_the_order": true, "magnon_bandwidth_meV": 447, "mean_spins_with_what_they_induce_μB": {"Ag": 1.0}, "chief_couplings": [{"pair": "Ag–Ag", "distance_Å": 4.4, "neighbours": 4, "J_meV": 27.4}, {"pair": "Ag–Ag", "distance_Å": 5.98, "neighbours": 2, "J_meV": -1.8}, {"pair": "Ag–Ag", "distance_Å": 6.45, "neighbours": 2, "J_meV": -1.7}, {"pair": "Ag–Ag", "distance_Å": 8.8, "neighbours": 4, "J_meV": -5.0}, {"pair": "Ag–Ag", "distance_Å": 9.55, "neighbours": 4, "J_meV": 0.5}, {"pair": "Ag–Ag", "distance_Å": 9.55, "neighbours": 8, "J_meV": 0.0}, {"pair": "Ag–Ag", "distance_Å": 13.2, "neighbours": 4, "J_meV": -1.5}]}, "measured": ["The measured magnetic order is ferromagnetic, at low temperature (Mazej et al., CrystEngComm, 2009).", "The measured Curie temperature is 26 K (Mazej et al., CrystEngComm, 2009).", "A real order can be non-collinear, or repeat over a longer distance than any of the few arrangements that are calculated.", "Measured: Curie temperature 13.4 K (α, layered perovskite).", "Measured: Curie-Weiss temperature 26 K (α, layered perovskite)."], "ground_state": {"method": "r²SCAN", "program": "dft", "energy_above_hull_meV_per_atom": 20, "magnetic_order": "ferromagnetic", "kind_of_order_is_decided_in_this_method": false}, "notes_on_the_results": {"notes": ["An oxide or a halide without a gap is often a false metal, whose couplings can be far from the real crystal's.", "In this calculation it is a metal. The moments on F1 (0.11 μB) and F2 (0.10 μB) count as induced, and not as spins. Divalent silver is like divalent copper, for which KCuF₃ came out over four times too warm, and it has hardly been tested here.", "All of one atom's couplings add up to: Ag +87.0 meV. The model fades them out between 7 and 14 Å, and each sum is of the faded ones, though the chief couplings are given whole.", "In the model this order is stable against every small turn, so no spiral, canting or other order lies lower.", "In one direction its order has next to no stiffness, since its layers or chains are hardly coupled or since couplings cancel, and a lone layer or chain of such spins never quite orders. So the Monte Carlo's figure is only an estimate: the temperature at which the order spreads across the finite sample that was simulated, or across one of its layers. Whether and where the real crystal orders would depend on its anisotropy and on quantum fluctuations, which are left out.", "The magnons are from linear spin-wave theory without anisotropy, and the stiffness D of ħω = Dq² is 50 meV Å², the geometric mean of three principal values that run from 1.3 to 320. That is an exchange stiffness A of 0.16 pJ/m. But the long waves depend too much on distant couplings for that to be given as a value. The higher magnons would be broadened by the electrons' spin flips.", "Moments this small change their size as they turn, which the model leaves out, so the temperatures may be wrong by a factor of two or more.", "The remaining notes are on the crystal's structure and ground state.", "The crystal lies 20 meV per atom above another structure of this formula, one from the Materials Project in space group P2_1/c.", "The magnetic order is undecided, since the lowest states are too close to rank with confidence."]}, "run_times": {"this_property": ["r²SCAN single point (14 atoms, 72 k-points, spin-polarised, light settings): 13 s on 4 vCPUs (AMD EPYC).", "r²SCAN single point with exchange couplings (14 atoms, 135 k-points, spin-polarised): 3.2 min on 16 vCPUs (AMD EPYC).", "UppASD, classical Heisenberg Monte Carlo temperature scan with the model's ground state and spin waves (2 spins and 98 couplings per cell, supercells of some thousands of spins): 62 s on 16 vCPUs (AMD EPYC).", "Together these used 68 vCPU-minutes."]}}